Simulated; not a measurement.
{"formula": "CrFe2Ir", "space_group": "I4/mmm", "property": "magnetic ground state among collinear orders", "method": {"name": "r²SCAN", "program": "dft", "known_error": "On metals of V to Ni other than oxides and halides in our tests, it told rightly whether a magnet has a net moment or is an antiferromagnet in 82 of 96, made strong magnets' net moments 14% too large on average, and gave moments to 13 of 22 that have no magnetic order. Its competing phases and elements may have used any of our builds. Put on one zero, their energies agreed within 0.13 meV per atom in nine of ten, but about one magnetic run in fifty ended in another state."}, "notes": ["The moments are spins alone, and a site's is that within a sphere whose radius is about 0.4 of its atom's shortest bond.", "The values with spin–orbit coupling rest on a further run, with no atom moved and the spins started along c. All the others leave it out.", "Moments that are too large can reverse the polarisation's sign, as they do in iron.", "r²SCAN puts the magnetic metals Cr, Fe and Co too low in energy beside many of their compounds, so one that has been made can seem unstable, most of all where that element is among its competing phases.", "In our tests r²SCAN made most magnetic metals' net moments too large, a few by over half. A weak moment can be several times too large, and even a large one may not be real."], "caution": "Some of these results are doubtful; see the notes after them.", "structure": {"cell": {"a": 3.732, "c": 7.475}, "sites": [["Cr", "2a", 0, 0, 0], ["Fe", "4d", 0, 0.5, 0.25], ["Ir", "2b", 0, 0, 0.5]], "relaxed_in": "r²SCAN", "starting_structure": "a calculated one from the Alexandria database"}, "values": {"magnetic_order": "ferrimagnetic", "kind_of_order_is_decided_in_this_method": true, "net_moment_μB_per_formula_unit": 2.92, "magnetisation_T": 0.65, "site_moments_μB": {"Cr": -2.99, "Fe": 2.97, "Ir": 0.41}, "spin_polarisation_at_fermi_level_percent": -58, "with_spin_orbit": {"sizes_of_spin_moments_μB": {"Cr": 2.98, "Fe": 2.97, "Ir": 0.4}, "net_spin_moment_μB_per_formula_unit": 2.91}, "without_it_on_the_same_k_points": {"sizes_of_spin_moments_μB": {"Cr": 2.99, "Fe": 2.97, "Ir": 0.41}, "net_spin_moment_μB_per_formula_unit": 2.92}, "list_of_orders": [{"order": "the ground state's order (spins opposed in none of the Fe–Fe pairs at 2.64 Å, all of the Cr–Fe pairs at 2.64 Å and none of the Fe–Fe pairs at 3.75 Å)", "energy_meV_per_magnetic_atom": 0}, {"order": "spins opposed in all of the Fe–Fe pairs at 2.64 Å, half of the Cr–Fe pairs at 2.64 Å and all of the Fe–Fe pairs at 3.75 Å", "energy_meV_per_magnetic_atom": 169}, {"order": "spins opposed in half of the Fe–Fe pairs at 2.64 Å, 3/4 of the Cr–Fe pairs at 2.64 Å and half of the Fe–Fe pairs at 3.75 Å", "energy_meV_per_magnetic_atom": 177}]}, "ground_state": {"method": "r²SCAN", "program": "dft", "energy_above_hull_meV_per_atom": 71}, "notes_on_the_results": {"notes": ["By their coarse meshes of k-points, the list's energies can be several meV off.", "The polarisation is averaged over about 0.1 eV, and is negative since it favours the minority spin.", "Spins are opposed in all of the Cr–Fe pairs at 2.64 Å and in none of the Cr–Cr pairs at 3.73 Å.", "This is the lowest state found from 11 collinear starts. The list's distances and energies, per Cr or Fe atom, are from rougher runs with fewer k-points, on the structure relaxed from parallel spins. Some spins of a parallel start turned over by themselves, so there is no relaxed parallel state to compare with. The list leaves out further states, from +190 up."]}}